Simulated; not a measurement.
{"formula": "Cs3KNp2Te6", "space_group": "C2/m", "property": "band gap", "method": {"name": "HSE06, without phonons or spin–orbit coupling", "program": "dft", "known_error": "We have no test on such magnets, and in our tests on four magnetic dioxides of actinides HSE06 missed the measured gap by 0.3 eV on average."}, "notes": ["Whether the gap is direct is judged in the zone of the magnetic cell, which is twice as large as the crystal's primitive cell and folds its bands.", "Spin–orbit coupling, which is left out, splits a partly filled f shell, and may change this gap markedly.", "The remaining notes are on the crystal's structure and ground state.", "A partly filled 5f shell has several states in r²SCAN, and a calculation can end in one that is up to 0.1 eV per atom above the lowest, with another gap and another ranking of the magnetic orders.", "The ground state's moments on neptunium are the spins alone, without the orbital moments that spin–orbit coupling brings. The real moments on neptunium, and their order, may be quite different, or they may vanish.", "r²SCAN+rVV10 can choose the wrong magnetic order, or give one to a crystal that really has none."], "caution": "The crystal's structure or ground state is in some doubt; see the notes after the results.", "structure": {"cell": {"a": 8.115, "b": 14.001, "c": 9.187, "beta": 106.92}, "sites": [["Cs", "2a", 0, 0, 0], ["Cs", "4g", 0, 0.3497, 0], ["K", "2d", 0, 0.5, 0.5], ["Np", "4h", 0, 0.1683, 0.5], ["Te", "4i", 0.1949, 0, 0.6882], ["Te", "8j", 0.2484, 0.1853, 0.3022]], "relaxed_in": "r²SCAN+rVV10", "starting_structure": "a calculated one from the Alexandria database"}, "values": {"band_gap_eV": 1.67, "gap_type": "indirect, but nearly direct", "least_direct_gap_eV": 1.69, "band_gap_with_spin_orbit_eV": null}, "ground_state": {"method": "r²SCAN+rVV10", "program": "dft", "energy_above_hull_meV_per_atom": 5, "band_gap_eV": 0.88, "band_gap_with_spin_orbit_eV": 0.68, "magnetic_order": "antiferromagnetic"}, "notes_on_the_results": {"notes": ["HSE06 with spin–orbit coupling isn't set up here for magnets. The change that the coupling makes in r²SCAN+rVV10 would leave a gap of 1.48 eV, but what it does to this partly filled shell there needn't hold in HSE06.", "The remaining notes are on the crystal's structure and ground state.", "The ground state's band edges weren't searched for again with spin–orbit coupling, so its gap with that may be too wide."]}, "run_times": {"this_property": ["HSE06 single point with band energies, 2 runs (24 atoms, 4 k-points, bands at 6 k-points, spin-polarised): 17 to 26 min each on 32 vCPUs.", "PBEsol+U single point, with its SCF unconverged (24 atoms, 4 k-points, spin-polarised): 5.2 min on 4 vCPUs (Intel Xeon).", "PBEsol+U single point, 2 runs (24 atoms, 4 k-points, spin-polarised): 7.3 to 24 min each on 4 vCPUs (Intel Xeon).", "PBEsol+U search for the lowest filling of the orbitals (24 atoms, 4 k-points, spin-polarised, light settings): 21 min on 4 vCPUs (Intel Xeon).", "Together these used 27 vCPU-hours."]}}